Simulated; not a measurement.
{"formula": "Ca2Pd3As3", "space_group": "Immm", "property": "electric field gradients and quadrupole couplings", "method": {"name": "r²SCAN", "program": "dft", "known_error": "In our tests on 74 crystals, 83 quadrupole couplings of various elements lay typically 10% from the measured ones, and within 25% four times in five, though small ones can be far off."}, "notes": ["The gradients are for atoms at rest. Vzz is the tensor's principal value of largest size. A coupling is the size of eQVzz/h, for the isotope's tabulated quadrupole moment Q (Stone, IAEA, INDC(NDS)-0833, 2021). A site's number counts its element's sites in the structure's order."], "caution": "Some of these results are doubtful; see the notes after them.", "structure": {"cell": {"a": 4.142, "b": 4.282, "c": 35.629}, "sites": [["Ca", "4i", 0, 0, 0.1765], ["Ca", "4j", 0.5, 0, 0.4295], ["Pd", "2a", 0, 0, 0], ["Pd", "2c", 0.5, 0.5, 0], ["Pd", "4j", 0.5, 0, 0.11], ["Pd", "4j", 0.5, 0, 0.2474], ["As", "4i", 0, 0, 0.2891], ["As", "4i", 0, 0, 0.3585], ["As", "4j", 0.5, 0, 0.0417]], "relaxed_in": "r²SCAN", "starting_structure": "a guess, made by putting other elements into another crystal's structure, and relaxing or resizing it with learned potentials"}, "values": {"sites": {"Ca1": {"Vzz_1e21_V_per_m2": 0.98, "asymmetry": 0.28, "isotope": "43Ca", "quadrupole_coupling_size_MHz": 0.965, "highest_NQR_line_MHz": 0.205}, "Ca2": {"Vzz_1e21_V_per_m2": -0.19, "asymmetry": 0.61, "isotope": "43Ca", "quadrupole_coupling_size_MHz": 0.183, "highest_NQR_line_MHz": 0.038}, "Pd1": {"Vzz_1e21_V_per_m2": null}, "Pd2": {"Vzz_1e21_V_per_m2": null}, "Pd3": {"Vzz_1e21_V_per_m2": null}, "Pd4": {"Vzz_1e21_V_per_m2": null}, "As1": {"Vzz_1e21_V_per_m2": 12.6, "asymmetry": 0.09, "Vzz_axis": "along c (towards a neighbouring As)", "isotope": "75As", "quadrupole_coupling_size_MHz": 94.5, "highest_NQR_line_MHz": 47.3}, "As2": {"Vzz_1e21_V_per_m2": 17.3, "asymmetry": 0.12, "Vzz_axis": "along c (towards a neighbouring As)", "isotope": "75As", "quadrupole_coupling_size_MHz": 130, "highest_NQR_line_MHz": 65.3}, "As3": {"Vzz_1e21_V_per_m2": -4.12, "asymmetry": 0.98, "isotope": "75As", "quadrupole_coupling_size_MHz": 31.0, "highest_NQR_line_MHz": 17.8}}}, "ground_state": {"method": "r²SCAN", "program": "dft", "energy_above_hull_meV_per_atom": 0, "magnetic_order": "none"}, "notes_on_the_results": {"notes": ["In 10²¹ V/m², Vzz comes out as +5.29 (asymmetry 0.29) at Pd1, +6.08 (asymmetry 0.54) at Pd2, +12.1 (asymmetry 0.11) at Pd3 and +1.9 (asymmetry 0.36) at Pd4. That isn't given as a value, since it's what is left of large parts that cancel, on which our codes have disagreed.", "At As3, a coarser mesh of k-points changes the gradient by 7%.", "By Löwdin's projections, As1's p orbital along the axis of Vzz holds 1.03 electrons, and the two across it 1.32 each on average; As2's p orbital along the axis of Vzz holds 1.05 electrons, and the two across it 1.40 each on average; As3's p orbital along the axis of Vzz holds 1.33 electrons, and the two across it 1.25 each on average. These counts move charge from anions to cations, so they compare only between sites with like neighbours, and to about 0.03 electron. In our tests such counts followed large changes of a gradient, but not always those of about 10%.", "At Ca1 and Ca2, a coarser mesh of k-points may change the gradient by up to a quarter, or by 0.04 × 10²¹ V/m² where it is small.", "Where the asymmetry is near 1, Vzz's sign and axis say little."]}, "run_times": {"this_property": ["r²SCAN single point with electric field gradients, 2 runs (16 atoms): 18 s (288 k-points) and 32 s (675 k-points) on 16 vCPUs (AMD EPYC).", "r²SCAN single point (16 atoms, 288 k-points): 26 s on 16 vCPUs (AMD EPYC).", "Together these used 20 vCPU-minutes."]}}